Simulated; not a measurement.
{"formula": "Ti4ZnC2Sb", "space_group": "P-6m2", "property": "Mössbauer parameters", "of": {"nucleus": "121Sb"}, "method": {"name": "r²SCAN", "program": "dft", "known_error": "In our tests its isomer shifts missed 16 measured ones by 0.5 mm/s on average, and its quadrupole couplings missed 83 measured ones of various elements, three of them Sb's, by 10% in the median."}, "notes": ["The parameters are for atoms at rest. Velocities are for the γ ray of 37.13 keV. The coupling is eQVzz, for the ground level's tabulated quadrupole moment Q of −543 mb (Stone, IAEA, INDC(NDS)-0833, 2021).", "The isomer shift is against InSb, from the density at the nucleus by a straight line that is fitted to the measured shifts of 16 sites. In our tests that line put InSb itself at +0.47 mm/s, and not at zero. How well it ranks similar crystals hasn't been tested.", "Spin–orbit coupling is left out, which can move the gradients at and beside Sb. In our tests it moved some heavy elements' by next to nothing, and Bi's in Bi₂Se₃ by over half."], "structure": {"cell": {"a": 3.139, "c": 13.407}, "sites": [["Ti", "2g", 0, 0, 0.3318], ["Ti", "2h", "1/3", "2/3", 0.1646], ["Zn", "1a", 0, 0, 0], ["C", "2i", "2/3", "1/3", 0.2478], ["Sb", "1d", "1/3", "2/3", 0.5]], "relaxed_in": "r²SCAN", "starting_structure": "a calculated one from the Open Quantum Materials Database"}, "values": {"sites": {"Sb": {"isomer_shift_mm_per_s": -0.22, "quadrupole_coupling_mm_per_s": 12.51, "Vzz_1e21_V_per_m2": -28.5, "asymmetry": 0, "Vzz_axis": "along c"}}}, "ground_state": {"method": "r²SCAN", "program": "dft", "energy_above_hull_meV_per_atom": 74, "magnetic_order": "none"}, "notes_on_the_results": {"notes": ["By Löwdin's projections, Sb's valence shell holds 1.64 s and 3.57 p electrons, of which the p orbital along the axis of Vzz holds 1.40 electrons, and the two across it 1.08 each on average. These counts move charge from anions to cations, so they compare only between sites with like neighbours, and to about 0.03 electron. In our tests such counts followed large changes of a gradient, but not always those of about 10%. In a few test crystals an s electron was worth about −19 mm/s of shift, and a p electron +1."]}, "run_times": {"this_property": ["r²SCAN single point with electric field gradients (8 atoms, 4,056 k-points): 21 s on 16 vCPUs (AMD EPYC).", "r²SCAN single point with electric field gradients (8 atoms, 2,000 k-points): 32 s on 4 vCPUs (AMD EPYC).", "r²SCAN single point (8 atoms, 1,024 k-points): 26 s on 4 vCPUs (AMD EPYC).", "Together these used 9.5 vCPU-minutes."]}}